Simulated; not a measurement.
{"formula": "Mg6InSn12", "space_group": "R-3", "property": "Bader charges", "method": {"name": "r²SCAN, with Bader's analysis of the density", "program": "our DFT code", "known_error": "In our tests on over 100 crystals, our DFT code's and VASP's mean charges of an element differed by 0.01 e in the median, and by about 0.3 e at most, in perchlorates, where our DFT code's match a calculation with all the electrons."}, "notes": ["Sites are numbered by element in the order of the structure's list, and are given only where an element's atoms differ by 0.05 e or more.", "A Bader charge is not an oxidation state: in a salt it's usually smaller, and in an alloy it also counts how the atoms share the space.", "Our own script averages the atoms' charges, and gives any maximum of the density on a bond between two like atoms of a non-metal or metalloid to those atoms.", "Electrons between the atoms, as in an electride, count as an atom's unless the density has a maximum there.", "The values leave out spin–orbit coupling.", "The remaining notes are on the crystal's structure and ground state.", "r²SCAN puts grey tin, the reference for Sn, about 0.1 eV per atom too far below white tin, the metal (against the real difference in Mehl et al., arXiv:2010.07168). So a metal's formation energy can be about 0.1 eV too high for each Sn atom, as our fit to measured intermetallics also finds, with a wide scatter. That changes its energy above the hull only where elemental Sn is a competing phase."], "values": {"mean_charges_e": {"Mg": 1.46, "In": -0.73, "Sn": -0.67}, "charges_of_unlike_sites_e": {"Sn1": -0.73, "Sn2": -0.6}, "mean_basin_volumes_Å3": {"Mg": 8.1, "In": 29.3, "Sn": 34.0}}, "structure": {"cell": {"a": 11.049, "c": 13.783}, "sites": [["Mg", "18f", 0.0231, 0.4301, 0.7093], ["In", "3a", 0, 0, 0], ["Sn", "18f", 0.0274, 0.1929, 0.825], ["Sn", "18f", 0.05, 0.8509, 0.4015]], "relaxed_in": "r²SCAN", "starting_structure": "a calculated one from the Alexandria database"}, "ground_state": {"method": "r²SCAN", "program": "our DFT code", "energy_above_hull_meV_per_atom": 205, "magnetic_order": "none"}, "run_times": {"this_property": ["Our DFT code, r²SCAN single point with Bader charges (19 atoms, 196 k-points): 11 s on 16 vCPUs (AMD EPYC)."]}}